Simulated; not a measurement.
{"material": "amorphous Si₈₁B₁₉ oxynitride with 7% N", "family": "silicate glasses and oxynitrides", "design": {"base": "Si", "second": "B", "second_percent": 19, "third": null, "third_percent": 0, "fourth": null, "fourth_percent": 0, "nitrogen": 7}, "nominal_atomic_percent": {"B": 6.69, "N": 4.54, "O": 60.26, "Si": 28.52}, "method": "One cell of this glass, which learned potentials quenched from the melt and DFT then relaxed. One cell's values scatter about the glass's. Springs kept the hot anions from pairing. So fast a quench leaves more disorder than a real glass has, and the composition may really crystallise or unmix. VASP then calculated the cells in r²SCAN+rVV10 at one k-point, without spin. A cell counts as relaxed if no force is over 0.15 eV/Å. A learned potential proposes how the ions follow a strain or a field, and directions in which it slides are pinned. That can leave one cell's modulus a fifth too high. The moduli are Voigt's averages, an upper bound. Neighbours are counted within 1.32 times the cation's usual distance to its three nearest anions, and their means are over the cations. The mean bond length averages each kind of bond's median. The formation energy is from the elements' crystals and molecules, whose runs had their own cutoff and k-meshes, with no correction. The electrons' responses are plain r²SCAN's. The spectrum is of independent electrons on a finer mesh, with the empty bands raised by HSE06's shift. Tauc's line is fitted where α is 30,000 to 200,000 per cm, and no gap is given where it ends well below the cells' lowest transitions. The index is at 633 nm, from ε∞ in a finite field, with that spectrum's dispersion.", "check_against_measurements": {"summary": "Against measurements on dense films and bulk glasses of oxides and oxynitrides, this method's mean error, and its root-mean-square error in a change, were: density 1% low and 5% (45 cases); Young's modulus 18% low and 21% (29 cases); index 1% high and 3% (34 cases); dielectric constant κ 3% low and 37% (76 cases); Tauc gap 13% low and 23% (31 cases, and 1 with no value). Over amorphous materials of all sorts, they were 1% high and 2% for 50 bond lengths, and 1% high and 13% for 53 coordination numbers. No formation energy or thermal conductivity was compared.", "properties": {"density": {"bar": "met", "least_change_taken_as_resolved": "12%"}, "Young's modulus": {"bar": "missed, with an error in a change of 21% (23% among films), against a bar of 11% and 64% for predicting no change", "least_change_taken_as_resolved": "26%"}, "refractive index": {"bar": "missed, with an error in a change of 4.1% among films, against a bar of 3.5% and 19% for predicting no change", "least_change_taken_as_resolved": "7%"}, "dielectric constant κ": {"bar": "missed, with an error in a change of 37% (45% among films), against a bar of 15% and 90% for predicting no change", "least_change_taken_as_resolved": "57%"}, "Tauc gap": {"bar": "missed, with an error in a change of 23%, against a bar of 9% and 39% for predicting no change", "least_change_taken_as_resolved": "26%"}, "mean bond length": {"bar": "missed, with an error in a change of 2.7% among films, against a bar of 2% and 22% for predicting no change", "least_change_taken_as_resolved": "4%"}, "mean coordination number": {"bar": "missed, with an error in a change of 13% (15% among films), against a bar of 10% and 69% for predicting no change", "least_change_taken_as_resolved": "17%"}}}, "caution": "Some of these results are doubtful; see the notes after them.", "atoms_in_the_cell": {"B": 7, "N": 5, "O": 61, "Si": 29}, "density_g_per_cm3": 2.203, "youngs_modulus_gpa": 67.136, "mean_coordination": 3.806, "mean_bond_length_angstrom": 1.59, "formation_energy_ev_per_atom": -2.731, "bulk_modulus_gpa": 45.213, "shear_modulus_gpa": 26.8, "failures": [], "structure_from_the_learned_potential": {"cubic_cell_side_angstrom": 11.351, "positions_angstrom": {"B": [[2.178, 3.346, 2.688], [2.125, 0.787, 6.458], [6.152, 6.197, 3.19], [1.14, 7.025, 0.418], [4.638, 0.505, 6.511], [4.491, 2.764, 7.702], [3.468, 1.182, 2.779]], "N": [[3.33, 0.14, 5.999], [5.006, 1.426, 7.528], [1.558, 9.855, 10.329], [4.033, 3.447, 8.907], [7.521, 5.617, 3.253]], "O": [[0.221, 2.458, 8.067], [1.318, 2.945, 1.69], [3.001, 0.538, 1.654], [4.428, 8.639, 8.282], [0.024, 11.318, 0.838], [1.934, 6.249, 1.232], [1.323, 0.177, 7.387], [9.009, 8.066, 7.399], [7.968, 7.73, 4.977], [6.643, 7.691, 9.405], [6.208, 10.162, 9.323], [5.572, 11.157, 5.74], [11.273, 4.015, 5.929], [9.633, 5.75, 5.053], [11.015, 0.369, 9.545], [9.063, 4.345, 7.264], [4.345, 0.474, 3.512], [6.574, 11.139, 0.469], [4.223, 11.238, 10.649], [10.937, 2.87, 11.099], [7.599, 0.339, 7.523], [6.419, 1.287, 9.763], [9.5, 7.329, 2.885], [7.155, 2.861, 7.838], [1.481, 7.145, 10.474], [8.566, 3.081, 3.345], [4.281, 9.28, 4.219], [10.128, 0.484, 7.04], [7.51, 0.84, 2.664], [8.616, 1.655, 0.398], [9.102, 4.191, 1.106], [2.096, 4.595, 3.24], [6.598, 3.869, 1.477], [3.113, 2.456, 3.152], [3.806, 6.112, 8.088], [7.034, 5.984, 11.305], [6.62, 8.835, 6.985], [8.788, 3.501, 9.846], [4.073, 2.324, 0.097], [8.496, 1.261, 5.153], [3.167, 7.003, 3.461], [4.297, 3.668, 6.66], [7.079, 5.206, 8.804], [2.123, 3.851, 10.717], [3.596, 7.541, 5.989], [10.962, 9.502, 2.752], [8.64, 10.08, 5.747], [10.087, 0.73, 3.066], [10.976, 8.372, 9.064], [9.081, 6.638, 9.602], [4.626, 4.821, 11.204], [1.896, 4.436, 7.44], [8.967, 10.525, 1.285], [1.749, 1.257, 10.891], [5.407, 6.077, 2.043], [1.963, 8.081, 8.105], [1.832, 2.091, 6.062], [0.635, 6.981, 3.389], [0.008, 7.641, 0.936], [5.601, 6.901, 4.239], [10.773, 6.207, 7.48]], "Si": [[9.997, 7.306, 8.41], [0.982, 3.24, 6.859], [10.958, 7.883, 2.496], [8.704, 0.212, 6.357], [0.657, 11.126, 10.7], [8.08, 3.988, 8.47], [7.896, 0.387, 1.152], [7.483, 6.405, 9.808], [6.0, 8.817, 8.474], [11.323, 0.845, 8.035], [6.594, 1.41, 8.156], [5.894, 5.177, 0.78], [7.974, 4.193, 2.32], [5.832, 11.271, 10.402], [3.317, 0.899, 0.134], [3.462, 4.6, 7.75], [8.677, 6.603, 4.075], [8.058, 8.672, 6.269], [1.199, 8.465, 9.517], [8.697, 1.477, 3.579], [1.949, 6.177, 2.85], [3.401, 7.615, 7.595], [1.128, 2.817, 0.103], [4.18, 7.676, 4.493], [9.327, 3.054, 11.302], [10.387, 10.834, 2.022], [4.312, 10.796, 4.741], [10.191, 5.116, 6.421], [3.751, 3.636, 10.546]]}}, "structure_relaxed_by_dft": {"cubic_cell_side_angstrom": 11.343, "positions_angstrom": {"B": [[2.154, 3.335, 2.693], [2.129, 0.768, 6.468], [6.15, 6.194, 3.189], [1.163, 7.017, 0.424], [4.634, 0.495, 6.495], [4.491, 2.755, 7.685], [3.45, 1.17, 2.772]], "N": [[3.324, 0.111, 5.985], [4.99, 1.413, 7.514], [1.571, 9.875, 10.317], [4.045, 3.445, 8.894], [7.514, 5.611, 3.252]], "O": [[0.236, 2.454, 8.089], [1.313, 2.957, 1.669], [2.981, 0.534, 1.64], [4.436, 8.635, 8.284], [0.017, 11.319, 0.849], [1.942, 6.229, 1.243], [1.327, 0.169, 7.409], [9.027, 8.069, 7.393], [7.98, 7.729, 4.973], [6.658, 7.713, 9.418], [6.209, 10.181, 9.304], [5.579, 11.138, 5.719], [11.27, 3.996, 5.932], [9.638, 5.741, 5.046], [10.978, 0.359, 9.549], [9.06, 4.338, 7.259], [4.334, 0.453, 3.491], [6.556, 11.141, 0.467], [4.211, 11.235, 10.624], [10.914, 2.863, 11.078], [7.602, 0.356, 7.532], [6.4, 1.313, 9.758], [9.494, 7.309, 2.871], [7.119, 2.876, 7.816], [1.524, 7.158, 10.475], [8.576, 3.084, 3.328], [4.279, 9.262, 4.195], [10.129, 0.504, 7.032], [7.5, 0.841, 2.67], [8.603, 1.65, 0.394], [9.089, 4.192, 1.09], [2.059, 4.577, 3.261], [6.584, 3.857, 1.476], [3.079, 2.433, 3.161], [3.814, 6.111, 8.083], [7.029, 5.97, 11.293], [6.632, 8.824, 6.986], [8.754, 3.494, 9.828], [4.047, 2.319, 0.096], [8.489, 1.281, 5.159], [3.165, 6.966, 3.484], [4.305, 3.675, 6.639], [7.069, 5.227, 8.778], [2.111, 3.851, 10.68], [3.603, 7.543, 5.992], [10.952, 9.491, 2.756], [8.644, 10.085, 5.751], [10.074, 0.723, 3.077], [10.985, 8.362, 9.078], [9.084, 6.632, 9.596], [4.615, 4.815, 11.196], [1.905, 4.431, 7.441], [8.951, 10.513, 1.287], [1.728, 1.259, 10.871], [5.401, 6.07, 2.042], [1.97, 8.085, 8.099], [1.841, 2.078, 6.082], [0.635, 6.979, 3.39], [0.028, 7.636, 0.935], [5.607, 6.9, 4.243], [10.777, 6.197, 7.477]], "Si": [[10.006, 7.301, 8.409], [0.99, 3.231, 6.869], [10.95, 7.873, 2.491], [8.7, 0.228, 6.359], [0.641, 11.121, 10.702], [8.056, 3.993, 8.45], [7.881, 0.388, 1.156], [7.483, 6.41, 9.803], [6.008, 8.825, 8.473], [11.315, 0.841, 8.045], [6.575, 1.418, 8.147], [5.883, 5.169, 0.777], [7.967, 4.193, 2.31], [5.821, 11.281, 10.389], [3.293, 0.892, 0.12], [3.474, 4.599, 7.738], [8.674, 6.591, 4.071], [8.068, 8.67, 6.265], [1.219, 8.475, 9.519], [8.687, 1.484, 3.582], [1.943, 6.155, 2.863], [3.408, 7.616, 7.595], [1.114, 2.825, 0.085], [4.184, 7.663, 4.493], [9.305, 3.05, 11.28], [10.371, 10.823, 2.027], [4.314, 10.776, 4.728], [10.19, 5.106, 6.416], [3.743, 3.633, 10.53]]}}, "notes_on_the_results": {"known_limit": "Over the 6 cells of amorphous Si₈₁B₁₉ oxynitride with 7% N, 5 of the 40 B atoms have only two neighbours. The learned potential's fast quench often leaves such atoms, so boron's coordination here, and the properties that depend on it, needn't be a real glass's."}, "run_times": ["melt and quench on the learned potential PET-MAD-S 1.6 (with VASP's single points, to correct its pressure), 6 runs (97 to 102 atoms): 5,660 to 6,515 s each on 4 vCPUs (AMD EPYC).", "r²SCAN+rVV10 relaxation in VASP, 6 runs (97 to 102 atoms): 215 to 400 s each on 16 vCPUs (AMD EPYC, Intel Xeon).", "r²SCAN response to a field in VASP, 4 runs (97 to 102 atoms): 1,132 to 2,613 s each on 16 vCPUs (AMD EPYC, Intel Xeon).", "r²SCAN response to a field in VASP (again, by damped steps, as the Born charges had missed their sum rule), 2 runs (97 to 102 atoms): 902 to 3,112 s each on 16 vCPUs (AMD EPYC, Intel Xeon).", "r²SCAN+rVV10 force constants in VASP, 4 runs (97 to 102 atoms): 406 to 681 s each on 16 vCPUs (AMD EPYC, Intel Xeon).", "r²SCAN+rVV10 elastic constants in VASP, 6 runs (97 to 102 atoms): 675 to 1,366 s each on 16 vCPUs (AMD EPYC, Intel Xeon).", "HSE06 levels in VASP, 4 runs (97 to 102 atoms): 130 to 234 s each on 16 vCPUs (AMD EPYC, Intel Xeon).", "r²SCAN optical spectrum in VASP, 4 runs (97 to 102 atoms): 518 to 785 s each on 16 vCPUs (AMD EPYC, Intel Xeon)."]}